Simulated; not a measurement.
{"formula": "Na2ZnPo2", "space_group": "Ibam", "property": "relaxed structure and formation energy", "method": {"name": "r²SCAN+rVV10", "program": "our DFT code", "known_error": "On compounds with a large volume per atom in our tests, it missed measured formation enthalpies by 0.06 eV per atom and volumes by 1.7% on average."}, "notes": ["A learned potential took the relaxation's first steps, and DFT finished it. No distortion of lower symmetry was looked for, except any that an order of spins or orbitals brings, so the crystal may be unstable against one.", "The values with spin–orbit coupling rest on a further run, with no atom moved. All the others leave it out. In our tests on six compounds, our DFT code and VASP differed by 0.01 eV per atom on average in the coupling's effect on the formation energy.", "The hull is built from a list of measured and predicted phases of these elements, in the same method. Most of those were relaxed by a learned potential and then loosely by DFT, which in a few left the potential's cell as it was.", "Without spin–orbit coupling, which lowers free atoms of Tl, Pb, Bi and Po, the cohesive energy is too high.", "The density takes Po's mass number as 209.", "Our list of phases has no other structure of this formula, so none was compared.", "Nearly all the compounds of Po from which the hull is built are copies of like elements' compounds, so a missing competing phase is likelier than usual.", "Polonium has no stable isotope, so this crystal is radioactive.", "Without spin–orbit coupling, the gap in r²SCAN+rVV10 of a compound of Pb, Bi or Po can be far wider than the real one, as it is in PbTe and Bi₂Te₃.", "With spin–orbit coupling a gap in r²SCAN+rVV10 is usually too narrow, so it needn't be nearer the real one than the gap without."], "values": {"formation_energy_eV_per_atom": -0.681, "energy_above_hull_meV_per_atom": 0, "cohesive_energy_eV_per_atom": 2.45, "band_gap_eV": 1.44, "gap_is_direct": true, "least_direct_gap_eV": 1.44, "density_g_per_cm3": 5.82, "volume_Å3_per_atom": 30.2, "magnetic_order": "none", "formation_energy_with_spin_orbit_eV_per_atom": -0.605, "band_gap_with_spin_orbit_eV": 0.73, "least_direct_gap_with_spin_orbit_eV": 0.73, "dimensions_of_bonding": 3, "is_polar": false, "nearest_neighbours_Å": {"Zn–Po": 2.77, "Na–Po": 3.22}, "neighbours": {"Na": "6 Po at 3.22 to 3.76 Å and 2 Zn at 3.25 Å", "Zn": "4 Po at 2.77 Å and 4 Na at 3.25 Å", "Po": "2 Zn at 2.77 Å (74° apart) and 6 Na at 3.22 to 3.76 Å"}, "shortest_distances_of_other_pairs_Å": {"Zn–Zn": 3.34}, "lowest_mixture_of_other_formulas": [{"formula": "Na6ZnPo4", "space_group": "P6_3mc", "share_of_atoms": 0.733, "formation_energy_eV_per_atom": -0.825, "structure_is_by_analogy": true}, {"formula": "ZnPo", "space_group": "F-43m", "share_of_atoms": 0.267, "formation_energy_eV_per_atom": -0.272}], "energy_above_that_mixture_meV_per_atom": -4}, "structure": {"cell": {"a": 6.992, "b": 12.949, "c": 6.672}, "sites": [["Na", "8j", 0.1789, 0.3718, 0], ["Zn", "4a", 0, 0, 0.25], ["Po", "8j", 0.2165, 0.1239, 0]], "relaxed_in": "r²SCAN+rVV10", "before_relaxation": {"source": "a calculated one, made by putting other elements into a structure from the Materials Project or the Crystallography Open Database, with its cell estimated from like compounds, by learned potentials and a fit to DFT's volumes", "space_group": "Ibam", "cell": {"a": 6.935, "b": 13.049, "c": 6.717}, "sites": [["Na", "8j", 0.1848, 0.3676, 0], ["Zn", "4a", 0, 0, 0.25], ["Po", "8j", 0.2173, 0.1217, 0]]}}, "notes_on_the_results": {"notes": ["The formation energy is relative to bcc Na, hcp Zn and simple cubic Po.", "The relaxed crystal is itself among the listed phases, one built by analogy with a form of K₂ZnTe₂.", "No moments survive from a start with parallel spins.", "The band gap is direct, at Γ."]}, "run_times": {"relaxation_and_ground_state": ["Our DFT code, r²SCAN+rVV10 single point, 3 runs (10 atoms): from 30 s (3×3×3 k-mesh) to 58 s (128 k-points) on 4 vCPUs, summing to 2.2 min.", "Our DFT code, r²SCAN+rVV10 relaxation (10 atoms, 32 k-points, 10 steps): 2.5 min on 4 vCPUs (AMD EPYC).", "Our DFT code, r²SCAN+rVV10 single point with band energies (10 atoms, 32 k-points, bands at 57 k-points): 32 s on 16 vCPUs (Intel Xeon).", "Our DFT code, r²SCAN+rVV10 single point with band energies (10 atoms, 32 k-points, bands at 4 k-points): 18 s on 4 vCPUs (AMD EPYC).", "Our DFT code, r²SCAN+rVV10+SOC single point with band energies, 2 runs (10 atoms, 3×3×3 k-mesh): 56 s (bands at 10 k-points) and 2.0 min (with a search for the band edges over many further k-points) on 16 vCPUs.", "Together these used 76 vCPU-minutes."]}}